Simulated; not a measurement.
{"series": "Core levels of the products of the adsorption of compounds of Ta on bare Si(100), with buckled dimers (p(2×2))", "what_changes": "the ligands", "about": "These values are gathered from the members' own records, and the series may have further members that aren't given here. A pair of members is compared in the methods that have both. The methods disagree on it if two put it in opposite orders, each by more than any stated margin, and it's otherwise too close to tell if one is within that margin. Signs are counted likewise. A percentage is null where the mean size is within the margin. Agreement between methods doesn't show that they're right.", "quantities": [{"quantity": "Ta 4f7/2 binding energy from the clean face's vacuum level, in eV", "methods_and_checks": ["Plane-wave PAW DFT in VASP 6.6.1, as the difference of total energies with and without a core hole, corrected on a surface for the hole's periodic images. Each functional takes the same structure, which r²SCAN+rVV10 in our DFT code relaxed, mostly from a learned potential's proposal. Each element's binding energies are tied to one measured line, so the functionals' agreement on their size shows little, and it's their changes between members that test them. The runs have a frozen core, and on our test molecules r²SCAN's 2p shifts of Al, Si, P and S were on average 6 to 7% larger than all-electron PySCF's, by up to 0.6 eV, and some metals' were off by as large a share or more. A small shift whose initial- and final-state parts nearly cancel can be off by a larger one. A member with unlike atoms of an element gives the sort that its note names. Unless the quantity names an element, that atom can be of another element from one member to the next, as the one that binds comes first. Outside metals each face has its own zero, its vacuum level, so a change of binding energy between faces includes that of their potentials, and spectra wouldn't show it as it stands. Members can differ in their site and coverage, and their own records have the known errors."], "members": [{"member": "TaCl5", "note": "4f7/2 of Ta in Cl4Ta, bonded to 4 Cl, and to Si of the surface; its own record has a doubt; its sort is unchecked against measurements. Its energy was slow to settle, probably as electrons drifted into a level that the hole pulls down, so every functional's value may include some or all of that transfer.", "r²SCAN": 30.19, "HSE06": 30.23, "PBEsol": 29.66}, {"member": "Ta(NMe2)5", "note": "4f7/2 of Ta in C8H24N4Ta, bonded to 4 N, and to Si of the surface; its own record has a doubt; its sort is unchecked against measurements. Its energy was slow to settle, probably as electrons drifted into a level that the hole pulls down, so every functional's value may include some or all of that transfer.", "HSE06": 30.1, "PBEsol": 29.67}, {"member": "Ta(NtBu)(NEt2)3", "note": "4f7/2 of Ta in C12H29N3Ta, bonded to 3 N, and to Si of the surface; its own record has a doubt; its sort is unchecked against measurements. Its energy was slow to settle, probably as electrons drifted into a level that the hole pulls down, so every functional's value may include some or all of that transfer.", "HSE06": 29.46, "PBEsol": 29.07}]}, {"quantity": "shift of the named atom's line from the free molecule's, in eV", "methods_and_checks": ["Plane-wave PAW DFT in VASP 6.6.1, as the difference of total energies with and without a core hole, corrected on a surface for the hole's periodic images. Each functional takes the same structure, which r²SCAN+rVV10 in our DFT code relaxed, mostly from a learned potential's proposal. Each element's binding energies are tied to one measured line, so the functionals' agreement on their size shows little, and it's their changes between members that test them. The runs have a frozen core, and on our test molecules r²SCAN's 2p shifts of Al, Si, P and S were on average 6 to 7% larger than all-electron PySCF's, by up to 0.6 eV, and some metals' were off by as large a share or more. A small shift whose initial- and final-state parts nearly cancel can be off by a larger one. A member with unlike atoms of an element gives the sort that its note names. Unless the quantity names an element, that atom can be of another element from one member to the next, as the one that binds comes first. Outside metals each face has its own zero, its vacuum level, so a change of binding energy between faces includes that of their potentials, and spectra wouldn't show it as it stands. Members can differ in their site and coverage, and their own records have the known errors."], "members": [{"member": "TaCl5", "note": "4f7/2 of Ta in Cl4Ta, bonded to 4 Cl, and to Si of the surface; counted from free TaCl5's Ta bonded to 5 Cl; its own record has a doubt; its sort is unchecked against measurements. Its energy was slow to settle, probably as electrons drifted into a level that the hole pulls down, so every functional's value may include some or all of that transfer.", "r²SCAN": -3.66, "HSE06": -3.62, "PBEsol": -3.59}, {"member": "Ta(NMe2)5", "note": "4f7/2 of Ta in C8H24N4Ta, bonded to 4 N, and to Si of the surface; counted from free Ta(NMe2)5's Ta bonded to 5 N; its own record has a doubt; its sort is unchecked against measurements. Its energy was slow to settle, probably as electrons drifted into a level that the hole pulls down, so every functional's value may include some or all of that transfer.", "HSE06": 0.76, "PBEsol": 0.77}, {"member": "Ta(NtBu)(NEt2)3", "note": "4f7/2 of Ta in C12H29N3Ta, bonded to 3 N, and to Si of the surface; counted from free Ta(NtBu)(NEt2)3's Ta bonded to 4 N; its own record has a doubt; its sort is unchecked against measurements. Its energy was slow to settle, probably as electrons drifted into a level that the hole pulls down, so every functional's value may include some or all of that transfer.", "HSE06": 0.74, "PBEsol": 0.62}]}, {"quantity": "shift from the substrate's own line, of a surface atom that the species has changed, in eV", "methods_and_checks": ["Plane-wave PAW DFT in VASP 6.6.1, as the difference of total energies with and without a core hole, corrected on a surface for the hole's periodic images. Each functional takes the same structure, which r²SCAN+rVV10 in our DFT code relaxed, mostly from a learned potential's proposal. Each element's binding energies are tied to one measured line, so the functionals' agreement on their size shows little, and it's their changes between members that test them. The runs have a frozen core, and on our test molecules r²SCAN's 2p shifts of Al, Si, P and S were on average 6 to 7% larger than all-electron PySCF's, by up to 0.6 eV, and some metals' were off by as large a share or more. A small shift whose initial- and final-state parts nearly cancel can be off by a larger one. A member with unlike atoms of an element gives the sort that its note names. Unless the quantity names an element, that atom can be of another element from one member to the next, as the one that binds comes first. Outside metals each face has its own zero, its vacuum level, so a change of binding energy between faces includes that of their potentials, and spectra wouldn't show it as it stands. Members can differ in their site and coverage, and their own records have the known errors."], "members": [{"member": "TaCl5", "note": "2p3/2 of surface Si bonded to 3 Si, and to Cl of the species; its sort is unchecked against measurements", "r²SCAN": 0.87, "HSE06": 0.9, "PBEsol": 0.77}, {"member": "Ta(NMe2)5", "note": "2p3/2 of surface Si bonded to 3 Si, and to N of the species; its sort is unchecked against measurements", "r²SCAN": 0.55, "HSE06": 0.56, "PBEsol": 0.47}, {"member": "Ta(NtBu)(NEt2)3", "note": "2p3/2 of surface Si bonded to 3 Si, and to N of the species; the mean of 1 at 0.14 and 1 at 0.75 in r²SCAN; its sort is unchecked against measurements", "r²SCAN": 0.45, "HSE06": 0.45, "PBEsol": 0.41}], "agreement": {"margin": 0.1, "all methods": {"on_each_member's_sign": {"agree": 3, "disagree": 0}, "on_each_pair's_order": {"agree": 2, "disagree": 0, "too_close_to_tell": 1}}, "HSE06 against r²SCAN": {"on_each_member's_sign": {"agree": 3, "disagree": 0}, "on_each_pair's_order": {"agree": 2, "disagree": 0, "too_close_to_tell": 1}, "mean_difference": 0.0133, "mean_absolute_difference_as_percent_of_the_mean_size": 2.1, "mean_absolute_difference_in_changes_between_members_as_percent_of_their_mean_size": 7.1}, "PBEsol against r²SCAN": {"on_each_member's_sign": {"agree": 3, "disagree": 0}, "on_each_pair's_order": {"agree": 2, "disagree": 0, "too_close_to_tell": 1}, "mean_difference": -0.0733, "mean_absolute_difference_as_percent_of_the_mean_size": 11.8, "mean_absolute_difference_in_changes_between_members_as_percent_of_their_mean_size": 14.3}}}, {"quantity": "N 1s binding energy from the clean face's vacuum level, in eV", "methods_and_checks": ["Plane-wave PAW DFT in VASP 6.6.1, as the difference of total energies with and without a core hole, corrected on a surface for the hole's periodic images. Each functional takes the same structure, which r²SCAN+rVV10 in our DFT code relaxed, mostly from a learned potential's proposal. Each element's binding energies are tied to one measured line, so the functionals' agreement on their size shows little, and it's their changes between members that test them. The runs have a frozen core, and on our test molecules r²SCAN's 2p shifts of Al, Si, P and S were on average 6 to 7% larger than all-electron PySCF's, by up to 0.6 eV, and some metals' were off by as large a share or more. A small shift whose initial- and final-state parts nearly cancel can be off by a larger one. A member with unlike atoms of an element gives the sort that its note names. Unless the quantity names an element, that atom can be of another element from one member to the next, as the one that binds comes first. Outside metals each face has its own zero, its vacuum level, so a change of binding energy between faces includes that of their potentials, and spectra wouldn't show it as it stands. Members can differ in their site and coverage, and their own records have the known errors."], "members": [{"member": "Ta(NMe2)5", "note": "1s of N in C2H6N, bonded to 2 C, and to Si of the surface; its sort is unchecked against measurements", "r²SCAN": 403.43, "HSE06": 403.4, "PBEsol": 403.49}, {"member": "Ta(NtBu)(NEt2)3", "note": "1s of N in C4H10N, bonded to 2 C, and to Si of the surface; its sort is unchecked against measurements", "r²SCAN": 402.72, "HSE06": 402.68, "PBEsol": 402.83}], "agreement": {"margin": 0.1, "all methods": {"on_each_member's_sign": {"agree": 2, "disagree": 0}, "on_each_pair's_order": {"agree": 1, "disagree": 0}}, "HSE06 against r²SCAN": {"on_each_member's_sign": {"agree": 2, "disagree": 0}, "on_each_pair's_order": {"agree": 1, "disagree": 0}, "mean_difference": -0.035, "mean_absolute_difference_as_percent_of_the_mean_size": 0.0, "mean_absolute_difference_in_changes_between_members_as_percent_of_their_mean_size": 1.4}, "PBEsol against r²SCAN": {"on_each_member's_sign": {"agree": 2, "disagree": 0}, "on_each_pair's_order": {"agree": 1, "disagree": 0}, "mean_difference": 0.085, "mean_absolute_difference_as_percent_of_the_mean_size": 0.0, "mean_absolute_difference_in_changes_between_members_as_percent_of_their_mean_size": 7.0}}}, {"quantity": "C 1s binding energy from the clean face's vacuum level, in eV", "methods_and_checks": ["Plane-wave PAW DFT in VASP 6.6.1, as the difference of total energies with and without a core hole, corrected on a surface for the hole's periodic images. Each functional takes the same structure, which r²SCAN+rVV10 in our DFT code relaxed, mostly from a learned potential's proposal. Each element's binding energies are tied to one measured line, so the functionals' agreement on their size shows little, and it's their changes between members that test them. The runs have a frozen core, and on our test molecules r²SCAN's 2p shifts of Al, Si, P and S were on average 6 to 7% larger than all-electron PySCF's, by up to 0.6 eV, and some metals' were off by as large a share or more. A small shift whose initial- and final-state parts nearly cancel can be off by a larger one. A member with unlike atoms of an element gives the sort that its note names. Unless the quantity names an element, that atom can be of another element from one member to the next, as the one that binds comes first. Outside metals each face has its own zero, its vacuum level, so a change of binding energy between faces includes that of their potentials, and spectra wouldn't show it as it stands. Members can differ in their site and coverage, and their own records have the known errors."], "members": [{"member": "Ta(NMe2)5", "note": "1s of C in C8H24N4Ta, bonded to 3 H and N; its sort is unchecked against measurements", "r²SCAN": 291.36, "HSE06": 291.37, "PBEsol": 291.23}, {"member": "Ta(NtBu)(NEt2)3", "note": "1s of C in C4H10N, bonded to 2 H, N and C; its sort is unchecked against measurements", "r²SCAN": 290.45, "HSE06": 290.43, "PBEsol": 290.42}], "agreement": {"margin": 0.1, "all methods": {"on_each_member's_sign": {"agree": 2, "disagree": 0}, "on_each_pair's_order": {"agree": 1, "disagree": 0}}, "HSE06 against r²SCAN": {"on_each_member's_sign": {"agree": 2, "disagree": 0}, "on_each_pair's_order": {"agree": 1, "disagree": 0}, "mean_difference": -0.005, "mean_absolute_difference_as_percent_of_the_mean_size": 0.0, "mean_absolute_difference_in_changes_between_members_as_percent_of_their_mean_size": 3.3}, "PBEsol against r²SCAN": {"on_each_member's_sign": {"agree": 2, "disagree": 0}, "on_each_pair's_order": {"agree": 1, "disagree": 0}, "mean_difference": -0.08, "mean_absolute_difference_as_percent_of_the_mean_size": 0.0, "mean_absolute_difference_in_changes_between_members_as_percent_of_their_mean_size": 11.0}}}]}